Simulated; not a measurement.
{"material": "amorphous SiO₂/largely crystalline HfO₂ with an oxide layer of Sc, at 10.9×10¹⁴ cations/cm²", "family": "thinner and thicker dipole layers between amorphous silica and largely crystalline hafnia", "design": {"dopant": "Sc", "codopant": null, "share": 50, "cations": 12}, "added_cations_1e14_per_cm2": {"Sc": 10.88}, "method": "Learned potentials made this structure. NEP89 quenched the two films, and PET-MAD relaxed them, and then, with every mass set to 25 u, melted the middle of the stack at 5000 K, held it at 3200 K for 4.5 ps, cooled it to 1400 K in 9 ps and then to 100 K, and relaxed it. r²SCAN at 500 eV (PAW, Γ point, dipole correction) then relaxed it for up to 12 steps, towards 0.12 eV/Å. Atoms tagged 0 stayed where the potentials put them, and those tagged 2 moved as one body. The undoped stacks' and crystalline oxides' values were calculated beforehand in the DFT code, with the same PAW files. A threshold shift is the vacuum step of a blank, which is the same stack with a layer of HfO₂, less this stack's. The blank's layer has as many cations as this one. What HSE06 adds to the blank is taken from a blank with eight. No cell was tested for whether bonds still join the silica to the hafnia.", "check_against_measurements": "At this dose the method failed its check. With La, Al and Y, mean shifts from the blank were 0.37 V off, where predicting no shift gives 0.29, though the three came out in the measured order. From the stack with no layer, which wasn't the check's zero, they were 0.20 V off. The measured values were interpolated or scaled from other doses, and the other elements and quantities are unchecked at this one. Measured with Sc alone, in other stacks: −0.05 V for a whole film of its oxide, with fixed charge taken out (Adachi et al., ECS Transactions 11(4), 157, 2007).", "limits": "There is no silicon channel, gate metal or fixed charge, and the layer was put at the interface by hand. The potentials have no explicit long-range electrostatics. PET-MAD's energies favour large dipoles more than r²SCAN's do, so it probably exaggerates differences between layers. The slab's free faces can set its gap. The melt's height is fixed by an assumed volume for each oxide, which the added thickness mostly repeats.", "note": "This is one small glass. Its step scatters from glass to glass by 0.6 to 1.2 V, depending on the layer, so only the mean of many is a prediction. A state's shares are as the DFT code divides it among the atoms, and another division would give other shares.", "zero_of_the_shifts": "The blank only adds HfO₂ to HfO₂, which should shift nothing, yet its vacuum step lies 0.41 ± 0.05 V from that of the stack with no layer, for an unknown cause. So the zero of these shifts is unsure by about that much, and those from the blank were mostly more negative than the measured ones. This layer's mean shift is negative from the blank and positive from the stack with no layer, so the calculation doesn't show which way it moves a threshold.", "threshold_shift_of_all_cells_V": {"mean": -0.152, "standard_error": 0.078, "cells": 127, "mean_from_the_stack_with_no_layer": 0.263}, "r2SCAN": {"vacuum_step_hafnia_less_silica_eV": -1.388, "slab_gap_eV": 3.942, "highest_filled_state_shares": {"Si": 0.02, "O": 0.93, "Hf": 0.0, "Sc": 0.04}, "lowest_empty_state_shares": {"Si": 0.01, "O": 0.28, "Hf": 0.16, "Sc": 0.56}, "threshold_shift_V": -0.332, "largest_force_left_eV_per_angstrom": 0.115, "dopants": {"Sc": {"effective_coordination_number": 4.91, "oxygen_bond_angstrom": 2.074, "share_of_its_oxygens_on_Si": 0.51, "share_of_its_oxygens_on_Hf": 0.54}}, "Si_O_Si_bridges": 38, "oxygens_on_one_Si": 20, "O_O_bonds": 0}, "structure_from_the_learned_potentials": {"cell_angstrom": [10.5, 10.5, 30.0], "elements": "Si O O Si Si O O O O Si O O O Si O Si O Si O O O O Si O Si Si Si Si O O Si O O O Si Si Si Si O O O O Si O O O Si O O O O O O O O Si O O O O O O O O O Si O Si O Si O Si O O O Hf O O Hf O Hf Hf Hf O O Hf Hf O Hf O O O Hf O Hf O O O O O Hf Hf O O Hf O Hf O O O O O O Hf Hf O O Hf O O O O O Hf O Hf O O O Hf O Hf O O O Hf Hf O O Hf O O O O O O O O Sc Sc Sc O Sc O O Sc O Sc O Sc O O Sc Sc Sc O O O O O Sc O Sc O", "tags": "011110101110101011011100011100110011010010000101001111111101111000100001212211212121211222211211112122212211112111122122121122222212211212112121111111111111111111111111111111", "positions_angstrom": [[6.169, 8.598, 8.544], [0.79, 0.192, 11.563], [9.797, 3.14, 9.812], [9.901, 10.046, 10.956], [1.593, 0.922, 15.678], [3.147, 6.063, 6.784], [3.259, 5.452, 10.935], [7.966, 6.501, 6.041], [5.476, 8.023, 9.884], [6.586, 7.037, 15.564], [1.323, 1.208, 14.072], [3.481, 0.656, 8.204], [8.829, 5.474, 17.339], [1.668, 5.991, 7.474], [1.701, 7.422, 11.472], [1.436, 3.488, 6.175], [0.369, 8.554, 13.383], [1.404, 1.403, 12.443], [7.749, 8.847, 8.735], [3.019, 8.819, 13.289], [4.956, 1.216, 10.236], [4.106, 4.947, 13.519], [9.06, 3.06, 6.521], [9.16, 4.525, 7.165], [2.323, 1.757, 8.392], [10.192, 3.864, 11.199], [8.701, 5.008, 15.795], [1.872, 6.148, 10.522], [2.502, 4.258, 5.162], [5.231, 5.897, 5.384], [8.742, 7.822, 9.504], [0.475, 1.784, 16.593], [0.892, 1.212, 8.913], [1.892, 6.64, 8.954], [6.27, 7.501, 11.211], [6.15, 1.722, 14.613], [6.396, 6.218, 6.528], [1.758, 7.832, 13.039], [6.425, 4.864, 7.465], [9.197, 1.808, 7.554], [3.02, 1.441, 16.278], [5.918, 7.503, 7.384], [6.14, 3.351, 6.888], [2.119, 2.193, 6.839], [5.834, 2.175, 7.958], [2.931, 2.766, 9.546], [3.899, 4.96, 5.812], [4.98, 6.751, 15.65], [10.445, 3.09, 5.58], [4.702, 3.563, 6.139], [4.798, 3.521, 11.42], [2.906, 1.736, 11.97], [0.672, 5.077, 10.826], [4.105, 6.433, 18.782], [6.067, 8.687, 12.318], [3.904, 2.33, 10.81], [5.665, 6.097, 11.742], [9.168, 0.614, 9.958], [7.493, 2.953, 6.006], [7.536, 5.875, 15.008], [7.83, 7.226, 10.737], [10.008, 8.648, 10.117], [0.39, 2.721, 12.273], [9.209, 6.753, 8.372], [0.376, 6.528, 6.554], [5.028, 0.92, 8.622], [8.863, 9.904, 12.147], [9.854, 1.72, 9.037], [5.696, 10.062, 8.123], [9.309, 6.097, 6.924], [1.32, 4.409, 7.535], [4.449, 5.033, 11.96], [7.387, 10.115, 23.02], [8.461, 10.154, 14.985], [2.133, 2.38, 24.786], [5.637, 3.751, 23.31], [6.427, 1.167, 16.222], [2.256, 3.507, 21.259], [3.889, 6.335, 24.413], [3.577, 8.984, 18.963], [2.136, 3.75, 23.313], [7.103, 9.79, 20.177], [9.136, 9.001, 23.313], [0.356, 8.818, 19.14], [5.639, 5.19, 24.837], [9.508, 1.111, 18.053], [0.267, 7.483, 20.73], [7.385, 7.589, 22.829], [0.389, 6.336, 24.413], [0.384, 7.588, 22.829], [9.136, 7.631, 24.786], [7.723, 7.803, 19.359], [7.092, 9.652, 16.418], [5.638, 10.44, 24.836], [1.967, 10.074, 19.63], [5.828, 2.587, 18.789], [9.25, 3.249, 20.996], [2.117, 8.818, 21.197], [2.134, 7.63, 24.788], [2.143, 6.918, 17.143], [2.136, 9.0, 23.314], [7.388, 6.336, 24.412], [3.881, 7.588, 22.83], [5.434, 3.071, 15.096], [0.387, 1.087, 24.411], [0.386, 10.114, 23.023], [0.684, 2.454, 20.765], [5.431, 6.155, 20.84], [3.289, 1.164, 18.869], [0.586, 1.102, 19.184], [0.383, 2.338, 22.827], [9.316, 5.999, 21.001], [5.884, 0.934, 20.761], [7.248, 2.488, 20.386], [7.432, 6.668, 20.951], [9.136, 10.439, 24.836], [3.88, 2.338, 22.827], [3.911, 7.545, 20.617], [0.388, 4.865, 23.023], [2.137, 10.439, 24.837], [2.13, 6.44, 20.532], [5.634, 2.381, 24.782], [2.199, 0.986, 21.087], [5.278, 4.753, 19.251], [2.139, 5.188, 24.838], [3.887, 1.087, 24.411], [9.134, 2.381, 24.782], [3.887, 4.864, 23.023], [5.634, 7.631, 24.784], [9.137, 3.752, 23.311], [8.421, 0.805, 19.886], [7.387, 1.088, 24.409], [3.886, 10.114, 23.023], [8.449, 2.779, 18.304], [6.322, 10.067, 18.336], [5.636, 9.002, 23.312], [3.934, 2.185, 20.652], [7.382, 2.34, 22.826], [5.479, 3.512, 21.141], [9.309, 7.644, 17.897], [9.138, 5.19, 24.836], [9.026, 8.749, 21.258], [7.388, 4.867, 23.021], [7.327, 4.762, 19.783], [8.173, 3.472, 15.622], [2.462, 4.386, 16.483], [7.268, 7.646, 16.922], [0.047, 6.349, 18.901], [4.302, 4.714, 15.432], [3.849, 7.777, 17.262], [2.091, 5.564, 18.747], [7.487, 1.826, 13.675], [4.719, 9.041, 14.036], [6.665, 8.426, 14.691], [10.053, 4.827, 14.913], [1.129, 5.968, 15.644], [5.444, 0.429, 13.917], [9.118, 3.142, 13.748], [1.936, 6.573, 14.06], [6.732, 3.128, 17.047], [5.632, 4.736, 17.231], [0.753, 3.733, 19.006], [4.648, 0.494, 17.561], [9.356, 4.648, 19.275], [7.383, 10.085, 13.224], [10.095, 7.452, 16.083], [1.318, 9.884, 15.995], [8.945, 4.202, 12.156], [5.671, 8.709, 21.16], [4.766, 9.421, 16.27], [10.23, 9.144, 15.055], [3.473, 3.783, 19.107], [2.182, 2.778, 17.7], [8.898, 9.756, 17.48]]}, "structure_after_r2SCAN": {"cell_angstrom": [10.5, 10.5, 30.0], "elements": "Si O O Si Si O O O O Si O O O Si O Si O Si O O O O Si O Si Si Si Si O O Si O O O Si Si Si Si O O O O Si O O O Si O O O O O O O O Si O O O O O O O O O Si O Si O Si O Si O O O Hf O O Hf O Hf Hf Hf O O Hf Hf O Hf O O O Hf O Hf O O O O O Hf Hf O O Hf O Hf O O O O O O Hf Hf O O Hf O O O O O Hf O Hf O O O Hf O Hf O O O Hf Hf O O Hf O O O O O O O O Sc Sc Sc O Sc O O Sc O Sc O Sc O O Sc Sc Sc O O O O O Sc O Sc O", "tags": "011110101110101011011100011100110011010010000101001111111101111000100001212211212121211222211211112122212211112111122122121122222212211212112121111111111111111111111111111111", "positions_angstrom": [[6.169, 8.598, 8.544], [0.831, 0.16, 11.506], [9.809, 3.163, 9.762], [9.926, 10.034, 10.929], [1.599, 0.846, 15.589], [3.147, 6.063, 6.784], [3.282, 5.434, 10.902], [7.966, 6.501, 6.041], [5.476, 7.984, 9.86], [6.607, 6.963, 15.45], [1.278, 1.173, 14.001], [3.481, 0.656, 8.204], [8.828, 5.38, 17.229], [1.668, 5.991, 7.474], [1.762, 7.442, 11.428], [1.436, 3.488, 6.175], [0.352, 8.495, 13.316], [1.418, 1.383, 12.382], [7.749, 8.847, 8.735], [2.99, 8.842, 13.293], [4.962, 1.196, 10.234], [4.101, 4.9, 13.466], [9.06, 3.06, 6.521], [9.16, 4.525, 7.165], [2.323, 1.757, 8.392], [10.207, 3.864, 11.157], [8.709, 4.933, 15.68], [1.897, 6.144, 10.512], [2.502, 4.258, 5.162], [5.231, 5.897, 5.384], [8.747, 7.824, 9.495], [0.486, 1.694, 16.511], [0.892, 1.212, 8.913], [1.892, 6.64, 8.954], [6.277, 7.472, 11.182], [6.146, 1.668, 14.531], [6.396, 6.218, 6.528], [1.768, 7.821, 13.001], [6.425, 4.864, 7.465], [9.197, 1.808, 7.554], [3.032, 1.358, 16.175], [5.918, 7.503, 7.384], [6.14, 3.351, 6.888], [2.119, 2.193, 6.839], [5.834, 2.175, 7.958], [2.946, 2.768, 9.533], [3.899, 4.96, 5.812], [5.003, 6.677, 15.554], [10.445, 3.09, 5.58], [4.702, 3.563, 6.139], [4.837, 3.509, 11.37], [2.927, 1.737, 11.953], [0.689, 5.086, 10.833], [4.14, 6.338, 18.663], [6.051, 8.67, 12.259], [3.921, 2.325, 10.792], [5.689, 6.07, 11.726], [9.17, 0.626, 9.972], [7.493, 2.953, 6.006], [7.558, 5.805, 14.886], [7.844, 7.224, 10.729], [10.023, 8.65, 10.077], [0.406, 2.692, 12.184], [9.209, 6.753, 8.372], [0.376, 6.528, 6.554], [5.028, 0.92, 8.622], [8.911, 9.88, 12.136], [9.854, 1.72, 9.037], [5.696, 10.062, 8.123], [9.309, 6.097, 6.924], [1.32, 4.409, 7.535], [4.47, 5.008, 11.92], [7.425, 9.97, 22.897], [8.444, 10.123, 14.897], [2.172, 2.235, 24.662], [5.676, 3.606, 23.187], [6.451, 1.096, 16.128], [2.291, 3.377, 21.136], [3.927, 6.19, 24.29], [3.609, 8.891, 18.853], [2.175, 3.605, 23.19], [7.15, 9.67, 20.08], [9.175, 8.856, 23.19], [0.388, 8.707, 19.035], [5.678, 5.044, 24.713], [9.523, 1.001, 17.959], [0.302, 7.358, 20.602], [7.424, 7.444, 22.706], [0.427, 6.191, 24.29], [0.422, 7.443, 22.705], [9.175, 7.486, 24.663], [7.74, 7.674, 19.247], [7.1, 9.576, 16.326], [5.677, 10.295, 24.713], [1.989, 9.96, 19.525], [5.851, 2.467, 18.675], [9.281, 3.128, 20.886], [2.153, 8.694, 21.079], [2.172, 7.485, 24.665], [2.168, 6.845, 17.037], [2.174, 8.855, 23.191], [7.427, 6.191, 24.289], [3.92, 7.443, 22.706], [5.428, 3.003, 15.025], [0.425, 0.942, 24.288], [0.425, 9.969, 22.899], [0.716, 2.335, 20.65], [5.451, 6.035, 20.73], [3.303, 1.067, 18.762], [0.592, 0.975, 19.091], [0.421, 2.193, 22.703], [9.35, 5.876, 20.875], [5.916, 0.814, 20.653], [7.281, 2.373, 20.277], [7.461, 6.527, 20.831], [9.175, 10.294, 24.713], [3.919, 2.193, 22.704], [3.945, 7.434, 20.493], [0.427, 4.72, 22.9], [2.176, 10.294, 24.714], [2.165, 6.327, 20.399], [5.673, 2.236, 24.659], [2.232, 0.859, 20.984], [5.296, 4.647, 19.144], [2.178, 5.043, 24.715], [3.926, 0.942, 24.288], [9.172, 2.236, 24.659], [3.926, 4.72, 22.9], [5.673, 7.486, 24.661], [9.176, 3.607, 23.187], [8.447, 0.697, 19.777], [7.426, 0.943, 24.286], [3.925, 9.969, 22.9], [8.487, 2.68, 18.191], [6.36, 9.974, 18.247], [5.675, 8.857, 23.189], [3.968, 2.064, 20.544], [7.421, 2.195, 22.703], [5.505, 3.39, 21.028], [9.318, 7.544, 17.785], [9.176, 5.045, 24.713], [9.059, 8.635, 21.133], [7.426, 4.722, 22.897], [7.354, 4.632, 19.673], [8.18, 3.398, 15.516], [2.47, 4.317, 16.421], [7.284, 7.561, 16.811], [0.077, 6.239, 18.768], [4.311, 4.646, 15.373], [3.878, 7.694, 17.158], [2.119, 5.46, 18.61], [7.47, 1.775, 13.577], [4.724, 8.999, 13.977], [6.681, 8.361, 14.596], [10.068, 4.746, 14.814], [1.134, 5.906, 15.545], [5.434, 0.38, 13.846], [9.116, 3.052, 13.663], [1.957, 6.538, 13.981], [6.764, 3.042, 16.956], [5.663, 4.652, 17.134], [0.785, 3.623, 18.9], [4.692, 0.415, 17.495], [9.39, 4.533, 19.152], [7.371, 10.054, 13.129], [10.112, 7.374, 15.977], [1.324, 9.805, 15.889], [8.95, 4.159, 12.113], [5.704, 8.585, 21.039], [4.801, 9.353, 16.177], [10.199, 9.093, 14.974], [3.506, 3.679, 18.994], [2.215, 2.687, 17.598], [8.932, 9.65, 17.366]]}, "run_times": ["melt and quench of 2 cells with the learned potential PET-MAD, 64 runs (174 atoms): 2,165 to 7,647 s each on 4 vCPUs (AMD EPYC, Intel Xeon).", "r²SCAN relaxation, 128 runs (174 atoms): 92 to 1,336 s each on 16 vCPUs (AMD EPYC, Intel Xeon).", "HSE06 single point, 4 runs (174 atoms): 486 to 856 s each on 16 vCPUs (AMD EPYC, Intel Xeon)."]}